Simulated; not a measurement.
{"step": "IrCp(CO)2* + O* → Ir(cyclo[CCHCHCHCH])(CO)2* + OH*", "abbreviations": {"Cp": "cyclopentadienyl, C5H5"}, "face": "Ir(100)", "about": "Part of a network of reactions for the thermal atomic layer deposition of Ir on itself. The slab was cut from the crystal at rev-vdW-DF2's lattice (a = 3.859 Å), and is 7.7 Å thick, with its lowest 60% of atoms held. In rev-vdW-DF2 its surface energy is 22% above that of the lowest face that was tried, (111). In rev-vdW-DF2's tests of this slab with Cl, CO and an adatom, a finer k-mesh than the energies' moved an energy of adsorption by up to 0.009 eV (0.5%), a wider cell (where the site was the same) by 0.02 eV (0.9%), and more held layers by 0.06 eV (3.3%), where the percentages are of those energies' mean size. This face is as it was cut. A real clean Ir(100) takes on a denser, nearly hexagonal top layer, which many adsorbates undo, and which wasn't calculated.", "method": "Plane-wave PAW DFT in our DFT code. rev-vdW-DF2 made the structures and vibrations, from starts that learned potentials proposed, and r²SCAN+rVV10, optB88-vdW and RPBE are single points on those structures. optB88-vdW is close kin to rev-vdW-DF2, so their agreement shows little, and RPBE has no dispersion, so it binds large fragments too weakly. A star marks what is adsorbed. Each fragment is alone in its cell on a clean face, where a film that grows is crowded and rough. Energies are electronic, with no zero-point energy unless they say so. The slab is Ir125, with its lowest 75 atoms held, in a cell of 1.86 nm² by 25 Å, with a dipole correction. Its k-mesh is 2×2 shifted for structures and 3×3 shifted for energies, which are extrapolated from a Gaussian smearing of 0.2 eV. Each energy had a search for lower electronic states. rev-vdW-DF2's also tested for a magnet, and the other methods have spin only where it found one. Wavenumbers are with the slab held still, so by the reduced mass the stretch of a bond to one of its atoms is too low, by up to about half where that atom is much the lighter. Reactants and products are each at their lowest found, and apart, from runs that aren't among those timed here. For a metal complex that any cycle doses, a whole silane, H2, O2, O3 and N2O, that is only among the forms in which it lands from the gas. Atoms count as bonded within 1.22 times the sum of their covalent radii plus 0.1 Å, and hollows of different stacking aren't told apart.", "search": "The learned potential PET-MAD began 18 scans and 40 guesses with the bonds half made, and refined the lowest, which it also tried at 24 other places. Another learned potential climbed from 32 copies of the lowest tops. DFT tried 1 of the lowest paths, and a lower one may exist. Moves between sites and conformers are taken to be faster than the step. One calculator jumped between all these structures, which is the likely cause of any warning on its trajectory's energy.", "known_errors": ["Against 15 barriers of small molecules on Ru, Rh, Ir and NiAl, derived from measurements (three are those of functionals that match molecular beams, one of them RPBE), the mean absolute error was 0.41 eV (46% of the mean size) in rev-vdW-DF2, 0.50 (55%) in r²SCAN+rVV10, 0.35 (39%) in optB88-vdW and 0.16 (18%) in RPBE. On average rev-vdW-DF2 put the 7 from the gas 0.56 eV (77%) too low, the 5 splittings on the surface 0.29 eV (31%) too low and the 3 recombinations 0.28 eV (22%) too high. In rev-vdW-DF2, 29 differences between them of over 0.2 eV (0.87 on average) were 58% off, and 86% had the right sign. So rev-vdW-DF2 missed our pass mark (0.2 eV and 25%, with differences under 50% off and 85% right in sign). RPBE met it. Trends between faces are barely tested. No measured case had a halogen, a precursor or a large ligand, or was on Mo or a silicide.", "In all 26 whole reactions that were checked against tabulated enthalpies (of metal halides, carbonyls and RuO₄), all four methods put the way from the gaseous precursor to the film too far uphill, by a mean 1.6 to 1.9 eV a molecule (47% to 57% of the mean size). Their spread doesn't show this error, and how it's shared among the steps is unknown.", "A random 162 steps were searched again on PET-MAD alone, about three times as hard and from another seed. In rev-vdW-DF2 its top was over 0.1 eV lower (about 14% of a typical barrier) in 24, and that much higher in 11. Only 10 of the lower ones were converged saddles that lead to the products, and those were at most 0.5 eV lower.", "As a test of the program alone, VASP made r²SCAN+rVV10 single points on the same structures for 1099 steps of smaller fragments without spin. Its barriers differed from our DFT code's by a mean 0.004 eV (0.6% of their mean size), and by at most 0.03."], "outcome": "The top is a saddle that was converged on DFT's forces, with a negative curvature along its mode. DFT relaxations from its two sides gave the structures before and after it. Those could stop at 0.05 eV/Å, so either may be a shelf and no true minimum.", "top_above_the_reactants_eV": {"rev-vdW-DF2": 1.4, "r²SCAN+rVV10": 1.35, "optB88-vdW": 1.53, "RPBE": 1.54, "range": "0.19 eV, 13% of their mean size (0.18 eV without RPBE)"}, "reaction_energy_eV": {"rev-vdW-DF2": -0.62, "r²SCAN+rVV10": -0.73, "optB88-vdW": -0.59, "RPBE": -0.63, "range": "0.14 eV, 22% of their mean size (0.14 eV without RPBE)", "signs": "agree"}, "rates": {"about": "By transition-state theory, at kT/h over the highest in free energy of the top and the two sides, with no tunnelling, diffusion or count of equivalent paths. Where two fragments meet, a constant is per site, and is to be multiplied by both coverages. The adsorbate's atoms vibrate harmonically on a rigid slab, with imaginary modes and those under 50 cm⁻¹ raised to that, which understates the entropy of what is loosely bound.", "°C": [200, 300, 400], "forward": {"rev-vdW-DF2_zero_point_change_to_the_top_eV": -0.14, "rev-vdW-DF2_prefactor_over_the_top_at_300_°C_per_s": "5.6e+12", "log10_rate_constant_per_s": {"rev-vdW-DF2": [-0.7, 1.7, 3.4], "r²SCAN+rVV10": [-0.2, 2.1, 3.7], "optB88-vdW": [-2.1, 0.6, 2.4], "RPBE": [-2.2, 0.5, 2.4], "range": [2.0, 1.6, 1.3], "range_without_RPBE": [1.9, 1.5, 1.3]}}, "backward": {"rev-vdW-DF2_zero_point_change_to_the_top_eV": -0.14, "rev-vdW-DF2_prefactor_over_the_top_at_300_°C_per_s": "1.9e+12", "log10_rate_constant_per_s": {"rev-vdW-DF2": [-7.7, -4.2, -1.8], "r²SCAN+rVV10": [-8.4, -4.8, -2.3], "optB88-vdW": [-8.8, -5.1, -2.5], "RPBE": [-9.4, -5.6, -2.9], "range": [1.7, 1.4, 1.1], "range_without_RPBE": [1.1, 0.9, 0.7]}}}, "in_rev-vdW-DF2": {"apart": {"IrCp(CO)2*": "Ir to 4 Ir; C to 1 Ir (×5)", "O*": "O to 2 Ir", "Ir(cyclo[CCHCHCHCH])(CO)2*": "Ir to 4 Ir; C to 1 Ir (×6)", "OH*": "O to 2 Ir"}, "along_the_path": {"before": {"eV_against_the_top_on_the_structures_mesh": -1.47, "parting_C4–H5_Å": 1.1, "forming_H5–O16_Å": 3.57, "bonded": "Ir to 4 Ir; C to 1 Ir (×5); O to 2 Ir"}, "top": {"eV_against_the_top_on_the_structures_mesh": 0.0, "parting_C4–H5_Å": 1.34, "forming_H5–O16_Å": 1.32, "bonded": "Ir to 4 Ir; C to 1 Ir (×3); C to 2 Ir (×2); O to 2 Ir"}, "after": {"eV_against_the_top_on_the_structures_mesh": -0.99, "parting_C4–H5_Å": 2.64, "forming_H5–O16_Å": 0.98, "bonded": "Ir to 4 Ir; C to 1 Ir (×4); C to 2 Ir; O to 2 Ir"}}, "at_the_top": {"bonds_to_the_slab_Å": {"Ir1–Ir(s)": [2.57, 2.67, 2.82, 2.84], "C2–Ir(s)": [2.28], "C4–Ir(s)": [2.08, 2.26], "C6–Ir(s)": [2.19, 2.43], "C8–Ir(s)": [2.21], "C14–Ir(s)": [1.98], "O16–Ir(s)": [2.01, 2.03]}, "own_bonds_Å": {"C2–C4": 1.46, "C4–H5": 1.34, "C4–C6": 1.56, "C6–C8": 1.51, "Ir1–C10": 2.06, "C2–C10": 1.48, "C8–C10": 1.51, "Ir1–C12": 1.86, "C12–O13": 1.16, "Ir1–C14": 2.08, "C14–O15": 1.18}, "bader_charge_e": -1.0, "bader_charges_e": {"Ir1": 0.39, "C2": -0.1, "C4": -0.41, "C6": -0.15, "C8": -0.09, "C10": -0.09, "C12": 0.96, "O13": -1.09, "C14": 0.82, "O15": -1.07, "O16": -0.85}, "work_function_eV": {"clean": 5.81, "with_it": 5.44}, "d_band_centre_of_the_bonded_atoms_when_clean_eV": -2.03, "largest_move_of_a_slab_atom_Å": 0.22, "wavenumbers_cm-1": "1478i 51 63 65 85 100 137 150 200 224 252 321 347 363 373 395 395 421 427 471 502 510 513 585 644 708 744 793 859 885 918 927 940 978 986 1095 1126 1165 1188 1234 1268 1394 1805 1999 2983 3014 3043 3089", "structure_Å": "Ir1 0.00 0.00 1.96; C2 2.08 -1.34 2.41; H3 1.70 -2.22 2.93; C4 3.34 -1.39 1.67; H5 3.51 -2.72 1.74; C6 3.98 0.03 1.79; H7 4.82 0.06 2.50; C8 2.79 0.91 2.11; H9 3.04 1.87 2.57; C10 1.84 0.04 2.90; H11 1.77 0.23 3.98; C12 -0.85 1.03 3.25; O13 -1.39 1.67 4.05; C14 -1.27 -1.64 2.08; O15 -1.72 -2.22 3.00; O16 3.19 -3.98 1.49; Ir(s) -1.08 -1.58 0.11; Ir(s) -1.03 1.32 0.01; Ir(s) 1.64 -1.45 0.18; Ir(s) 1.80 1.28 0.17; Ir(s) 4.59 -1.50 0.01; Ir(s) 4.51 1.22 0.03; Ir(s) 1.73 -4.21 0.11; Ir(s) 4.57 -4.25 0.06"}}, "notes": ["Whatever has over nine atoms other than H is in a wider cell than the rest. Each energy is taken against its own cell's clean slab."], "doubts": ["Some of these results are doubtful; see the notes after them."], "notes_on_the_results": {"doubts": ["IrCp(CO)2* has a ring that lies on the slab, and holds its Ir by only one carbon, so it's well on the way to splitting.", "Ir(cyclo[CCHCHCHCH])(CO)2* has a ring that lies on the slab, and holds its Ir by only one carbon, so it's well on the way to splitting."]}, "run_times": ["a search for a fragment's poses with the learned potential PET-MAD (140 atoms): 2,333 s on 16 vCPUs (AMD EPYC).", "a search for a step's saddles with the learned potential PET-MAD (141 atoms): 3,345 s on 16 vCPUs (AMD EPYC).", "rev-vdW-DF2 search for a saddle and its ends in our DFT code, with the learned potential PET-MAD choosing the steps (141 atoms): 1,713 s on 16 vCPUs (AMD EPYC).", "rev-vdW-DF2 relaxation of a slab in our DFT code (125 atoms): 186 s on 16 vCPUs (Intel Xeon).", "a run of our DFT code that needed more memory, 2 runs (125 to 141 atoms): 295 to 450 s each on 16 vCPUs (AMD EPYC, Intel Xeon).", "rev-vdW-DF2 single point on a slab in our DFT code, with a search for lower electronic states, 2 runs (125 to 141 atoms): 863 to 1,520 s each on 32 vCPUs (Intel Xeon).", "r²SCAN+rVV10 single point on a slab in our DFT code, with a search for lower electronic states, 2 runs (125 to 141 atoms): 405 to 929 s each on 16 vCPUs (AMD EPYC, Intel Xeon).", "optB88-vdW single point on a slab in our DFT code, with a search for lower electronic states, 2 runs (125 to 141 atoms): 155 to 216 s each on 16 vCPUs (AMD EPYC, Intel Xeon).", "RPBE single point on a slab in our DFT code, with a search for lower electronic states, 2 runs (125 to 141 atoms): 231 to 330 s each on 16 vCPUs (Intel Xeon).", "rev-vdW-DF2 single point on a slab in our DFT code, with a search for lower electronic states (125 atoms): 291 s on 16 vCPUs (Intel Xeon).", "searches for saddles and their ends with a learned potential, and not DFT (141 atoms): 18 s on one shared H100.", "rev-vdW-DF2 force constants of an adsorbate by finite differences in our DFT code, 3 runs (141 atoms): 1,685 to 3,938 s each on 16 vCPUs (AMD EPYC, Intel Xeon)."]}